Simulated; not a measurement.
{"formula": "PdIn", "space_group": "Pm-3m", "property": "the elastic constants, and the bulk, shear and Young's moduli, in a hybrid", "method": {"name": "small strains in a hybrid, starting from the crystal as relaxed in r²SCANh", "program": "dft", "run_in": "r²SCANh", "as_run": ["The DFT code strained the relaxed crystal in r²SCANh. Its stresses are corrected for a coarse k-mesh by runs of r²SCAN. r²SCAN has next to no gap there, so a second coarse mesh checks that correction. With unscreened exchange a metal's shear constants may be further off."], "in_general": "The crystal is strained slightly along each independent direction, in the hybrid that relaxed it and its own magnetic order. Each cell's atoms are relaxed on a coarse k-mesh, and r²SCAN's change of stress on a fine one corrects for that, except in a magnetic or correlated insulator, or where a strain nearly closes r²SCAN's gap. The moduli are Hill's means at 0 K. The DFT code relaxes the crystal and each strained cell's atoms, and gives the stresses. Our own scripts combine them and fit the constants.", "caveats": ["Those differ slightly, which adds to the error of any difference between the runs, and can by itself fail a check."]}, "caution": "Some of these results are doubtful; see the notes after them.", "values": {"bulk_modulus_in_GPa": 138, "shear_modulus_in_GPa": 38, "Young's_modulus_in_GPa": 103}, "structure": {"cell": {"a": 3.26}, "sites": [["Pd", "1a", 0, 0, 0], ["In", "1b", 0.5, 0.5, 0.5]], "relaxed_in": "r²SCANh", "starting_structure": "a calculated one from the Materials Project"}, "notes_on_the_results": {"notes": ["The DFT code strained the relaxed crystal in r²SCANh. Its stresses are corrected for a coarse k-mesh by runs of r²SCAN. r²SCAN has next to no gap there, so a second coarse mesh checks that correction. With unscreened exchange a metal's shear constants may be further off.", "Elastic constants in GPa (atoms relaxed under strains of about 2%): C₁₁ = 162, C₁₂ = 126, C₄₄ = 61.3.", "A polycrystal, by Hill's mean: bulk modulus 138 GPa, shear modulus 37.6 GPa, Young's modulus 103 GPa, Poisson's ratio 0.38. The crystal is so anisotropic that the mean is only a rough guide, since Reuss's and Voigt's bounds put the shear modulus between 31.2 and 44.0 GPa.", "With 2,048 k-points on the coarse mesh in place of 1,372, the bulk and shear moduli are 139 and 38.0 GPa, and single strains' stiffnesses move by up to 5%.", "Held at r²SCANh's lattice and not its own, and with its atoms relaxed, r²SCAN gives a bulk modulus of 139 GPa and a shear modulus of 36.3 GPa."], "on_the_method": {"caveats": ["With 2,048 k-points on the coarse mesh in place of 1,372, the bulk and shear moduli are 139 and 38.0 GPa, and single strains' stiffnesses move by up to 5%."]}}, "run_times": {"this_calculation": ["r²SCAN relaxation in a fixed cell for the elastic constants (2 atoms, 25×25×25 k-mesh, 1 step): 7 s on 4 vCPUs (AMD EPYC).", "r²SCAN relaxation in a fixed cell for the elastic constants, 2 runs (2 atoms, 25×25×25 k-mesh, 1 step): 9 to 10 s each on 16 vCPUs (AMD EPYC).", "r²SCANh relaxation in a fixed cell for the elastic constants, 2 runs (2 atoms, 1,372 k-points, 1 step): 72 to 87 s each on 16 vCPUs (AMD EPYC).", "r²SCAN single point for the elastic constants, 4 runs (2 atoms): from 5 s (1,372 k-points) to 6 s (2,048 k-points) on 4 vCPUs (AMD EPYC), summing to 22 s.", "r²SCAN single point for the elastic constants, 2 runs (2 atoms, 25×25×25 k-mesh): 19 to 21 s each on 4 vCPUs (AMD EPYC).", "r²SCANh single point for the elastic constants, 2 runs (2 atoms, 2,048 k-points): 75 s to 1.8 min each on 16 vCPUs.", "Together these used 1.7 vCPU-hours."]}}